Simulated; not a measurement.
{"property": "XPS core-level shifts at a defect", "host": "bixbyite Y₂O₃", "formula": "Y2O3", "space_group": "Ia-3", "defect": "Cu on a site of Y", "symbol": "Cu_Y(-2)", "charge": -2, "series": ["Core-level shifts of the host's atoms around a guest on a site of Y in bixbyite Y₂O₃"], "method": "Every value is calculated by DFT, and not measured, in the plane-wave PAW program VASP 6.6.1. The cell has 160 sites, on a lattice from r²SCAN in our DFT code, with one mean-value k-point, a cutoff of 410 eV, a finer grid for the density than usual and the PAW files Cu, O and Y_sv. The start is the lowest state of this charge in an earlier search of many sites, shapes and spins, in r²SCAN and HSE06. Its relaxation is in the meta-GGA r²SCAN, as a closed shell. That state's bonds, charges and core levels are used to choose at most three atoms, within 5.5 Å of the defect. On that structure, r²SCAN, the screened hybrid HSE06 and the GGA PBEsol give each one's binding energy as the difference of two total energies (ΔSCF), without and with a whole core hole. Its electron leaves the cell, the valence electrons relax, and the atoms and the other core electrons are held. The hole has no spin, and there is no spin–orbit coupling. Such an energy holds a constant of the PAW file, so only its shift is given, from a reference in the same supercell. Our own code aligns each cell with the perfect one by its far atoms' core levels, and takes out the potential of a charged defect's images, as Kumagai and Oba's point charges (Phys. Rev. B 89, 195205) in the crystal's calculated static permittivity. Bader charges are from critic2, with the smooth valence density summed in the whole density's basins, so they can differ from all-electron ones. The warm-ups start from neutral atoms' density, which in a charged cell draws a harmless warning from VASP's mixer (BRMIX).", "definitions": "A positive shift is to a higher binding energy. It's that between two peaks of one sample, with one Fermi level, in the limit of few defects. A defect that moves the Fermi level also moves all the peaks together, which isn't counted. A charged defect's own potential is counted, with no screening by free carriers or by a nearby defect of the other sign. The initial-state part is from the Kohn–Sham core level in the ground state, and the screening part is the rest, which is negative where the electrons screen the hole better than at the reference. The final state is the one that an SCF with a closed shell reached, and there are no satellites, widths or intensities. Few atoms lie beside a dilute defect, so a shift doesn't show that its peak could be seen. A small v is a vacancy.", "lab_check": "This method missed its lab check, whose mark was a mean miss of 25%. On 36 shifts of a host's atom with one or two known bonds changed, r²SCAN's mean miss was 0.63 eV, or 56% of the measured shifts' mean size (59% in HSE06 and 52% in PBEsol). Of the 34 that were measured at 0.3 eV or more, it gave 33 the right sign and 1 almost no shift, but it gave the smaller shift of Si–H in silicon the wrong sign. All are lines of O, C, Si, Ge or As, so no metal's line was checked, and none was measured at a lone defect in a bulk crystal. They are of the same bond at a surface, at an interface or in a film, where its strain, screening and charge differ. Our shift was too large in 13 of the 14 where our defect was charged (mostly O–H), and too small in 15 of the 22 where it was neutral. On 6 shifts between two forms of a guest, mostly in heavily doped or implanted samples, r²SCAN's mean miss was 2.55 eV (89%), with every sign right. Most of that miss is from two shifts in SiO₂ between forms of opposite charge, which it made about 2.5 times too large.", "known_error": "In our tests in r²SCAN, a cell about twice as large moved 35 shifts at 16 charged defects by a mean 0.02 eV (1.5% of their mean size) and at most 0.08, and 12 shifts at 6 neutral ones by a mean 0.04 eV (6%) and at most 0.15, at a deep defect in silicon. A cutoff of 600 eV with harder PAW files for the light elements moved 20 shifts by a mean 0.01 eV (0.7%). Like atoms' core levels in the perfect cells differ by up to 0.04 eV, and mostly by under 0.01, so a shift of under 0.1 eV means little. Searching 47 defects again, with three times the random moves, found a state that was over 0.1 eV lower at 5 of their 154 stable charges (3%), all in oxides.", "notes": ["Cu's own line isn't given, as this defect is the reference for Cu's other forms in this crystal."], "lines": [{"line": "O 1s", "atom": "O2", "which": "the O whose bonds the defect changes most, or one of several such, which is on or near a site of its own, 1.9 Å from the nearest part of the defect", "neighbours_in_r²SCAN": "1 Cu at 1.90 Å and 3 Y at 2.24 to 2.33 Å", "Bader_charge_in_r²SCAN_e": -1.38, "against": "the line of O in the perfect crystal", "shift_eV": {"r²SCAN": -0.38, "HSE06": -0.45, "PBEsol": -0.32}, "agreement_between_methods": "The three methods agree on the sign. They span 0.13 eV, or 34% of their mean size.", "parts_in_r²SCAN_eV": {"initial_state": -0.3, "screening": -0.08}, "alignment_and_images_included_in_r²SCAN_eV": -0.48, "reference_sites_in_r²SCAN": [{"neighbours": "4 Y at 2.25 to 2.33 Å", "Bader_charge_e": -1.47}]}, {"line": "O 1s", "atom": "O5", "which": "of the O at and around the defect, the one with the largest initial-state shift, which is on or near a site of its own, 2.6 Å from the nearest part of the defect", "neighbours_in_r²SCAN": "3 Y at 2.13 to 2.22 Å", "Bader_charge_in_r²SCAN_e": -1.43, "against": "the line of O in the perfect crystal", "shift_eV": {"r²SCAN": -1.27, "HSE06": -1.33, "PBEsol": -1.24}, "agreement_between_methods": "The three methods agree on the sign. They span 0.09 eV, or 7% of their mean size.", "parts_in_r²SCAN_eV": {"initial_state": -1.25, "screening": -0.02}, "alignment_and_images_included_in_r²SCAN_eV": -0.47, "reference_sites_in_r²SCAN": [{"neighbours": "4 Y at 2.25 to 2.33 Å", "Bader_charge_e": -1.47}]}, {"line": "Y 3d", "atom": "Y15", "which": "of the Y at and around the defect, the one with the largest initial-state shift, which is on or near a site of its own, 3.5 Å from the nearest part of the defect", "neighbours_in_r²SCAN": "6 O at 2.15 to 2.36 Å", "Bader_charge_in_r²SCAN_e": 2.2, "against": "the line of Y on the same kind of site in the perfect crystal", "shift_eV": {"r²SCAN": -0.88, "HSE06": -0.9, "PBEsol": -0.84}, "shift_from_the_mean_line_of_all_its_sites_eV": {"r²SCAN": -0.8, "HSE06": -0.82, "PBEsol": -0.77}, "agreement_between_methods": "The three methods agree on the sign. They span 0.06 eV, or 7% of their mean size.", "parts_in_r²SCAN_eV": {"initial_state": -0.85, "screening": -0.03}, "alignment_and_images_included_in_r²SCAN_eV": -0.46, "reference_sites_in_r²SCAN": [{"is_this_atom's": true, "share": 0.25, "neighbours": "6 O at 2.28 Å", "Bader_charge_e": 2.21, "shift_from_the_mean_eV": 0.08}, {"share": 0.75, "neighbours": "6 O at 2.25 to 2.33 Å", "Bader_charge_e": 2.2, "shift_from_the_mean_eV": -0.03}]}], "structure_in_r²SCAN": {"shape": "One Cu lies between the sites, with 2 O at 1.90 to 1.91 Å. A 6-fold site of Y is empty, 1.04 Å from the Cu. The empty site of Y is of kind 2 of 2, which has 6 O at 2.25 to 2.33 Å in the perfect crystal.", "largest_force_eV_per_Å": 0.02, "triplet_above_the_closed_shell_at_this_structure_and_k_point_eV": 3.15, "nearest_and_most_shifted_atoms": {"columns": "atom, x, y and z (Å from the defect's middle), Bader charge (e), and initial-state shift (eV; O 1s and Y 3d) from its own site in the perfect crystal, or for one of the defect's own atoms from its reference", "rows": ["Cu1 0.223 -0.438 -0.161 +0.59 –", "O2 1.411 -0.614 1.309 -1.38 -0.30", "O3 -1.044 -0.948 -1.495 -1.39 -0.29", "O4 1.452 1.536 -1.057 -1.42 -1.03", "O5 -1.222 1.973 2.008 -1.43 -1.25", "O6 -1.664 -1.243 1.604 -1.44 -0.96", "O7 -1.665 2.149 -1.268 -1.44 -1.09", "Y8 0.147 -2.555 -2.469 +2.18 -0.46", "Y9 2.757 -2.209 0.491 +2.18 -0.49", "Y10 -2.504 -2.181 -0.158 +2.20 -0.52", "Y11 0.086 -1.848 2.773 +2.20 -0.54", "Y12 -2.501 0.485 -2.418 +2.21 -0.61", "Y13 0.109 2.706 -2.421 +2.20 -0.70", "Y14 -2.487 3.043 0.527 +2.20 -0.74", "Y15 -2.513 0.435 2.771 +2.20 -0.85", "O16 1.761 -3.421 -1.118 -1.47 -0.42", "Y17 0.098 3.439 2.815 +2.19 -0.66"]}, "primitive_cell_Å": ["5.3045 5.3045 5.3045", "5.3045 -5.3045 -5.3045", "-5.3045 5.3045 -5.3045"], "supercell_matrix": [[-1, 1, 0], [0, -1, 1], [1, 2, 1]], "nearest_image_Å": 15}, "run_times": ["r²SCAN relaxation in VASP, with core levels and a triplet's single point (160 atoms): 3,619 s on 16 vCPUs (Intel Xeon).", "r²SCAN relaxation of the perfect cell in VASP, with core levels (160 atoms): 748 s on 16 vCPUs (AMD EPYC).", "r²SCAN single point in VASP, and its Bader charges in critic2, 2 runs (160 atoms): 571 to 795 s each on 16 vCPUs (AMD EPYC).", "r²SCAN single points without a core hole and with each, in VASP, from a semilocal warm-up, 3 runs (160 atoms): 994 to 3,065 s each on 16 vCPUs (AMD EPYC, Intel Xeon).", "HSE06 single point without a core hole, in VASP, from a semilocal warm-up, 2 runs (160 atoms): 2,534 to 4,064 s each on 16 vCPUs (AMD EPYC, Intel Xeon).", "HSE06 single point with a core hole, in VASP, from a semilocal warm-up, 6 runs (160 atoms): 2,734 to 4,831 s each on 16 vCPUs (AMD EPYC, Intel Xeon).", "PBEsol single points without a core hole and with each, in VASP, from a semilocal warm-up, 3 runs (160 atoms): 345 to 1,043 s each on 16 vCPUs (AMD EPYC).", "PBEsol single point without a core hole, in VASP, from a semilocal warm-up (160 atoms): 372 s on 16 vCPUs (AMD EPYC)."]}